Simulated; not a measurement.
{"formula": "Ba3Pt7B2", "space_group": "R-3m", "property": "electric field gradients and quadrupole couplings", "method": {"name": "r²SCAN", "program": "dft", "known_error": "These runs use's own PAW data, which differ from the ground state's."}, "notes": ["The gradients are for atoms at rest. Vzz is the tensor's principal value of largest size. A coupling is the size of eQVzz/h, for the isotope's tabulated quadrupole moment Q (Stone, IAEA, INDC(NDS)-0833, 2021). A site's number counts its element's sites in the structure's order.", "Spin–orbit coupling is left out, which can move the gradients at and beside Pt. In our tests it moved some heavy elements' by next to nothing, and Bi's in Bi₂Se₃ by over half."], "caution": "Some of these results are doubtful; see the notes after them.", "structure": {"cell": {"a": 5.702, "c": 23.686}, "sites": [["Ba", "3a", 0, 0, 0], ["Ba", "6c", 0, 0, 0.1437], ["Pt", "3b", 0, 0, 0.5], ["Pt", "18h", 0.1643, 0.8357, 0.3963], ["B", "6c", 0, 0, 0.3296]], "relaxed_in": "r²SCAN", "starting_structure": "a calculated one, made by putting other elements into a structure from the Materials Project or the Crystallography Open Database and relaxing it with the learned potential PET-OMat"}, "values": {"sites": {"Ba1": {"Vzz_1e21_V_per_m2": 26.0, "asymmetry": 0.0, "isotope": "137Ba", "quadrupole_coupling_size_MHz": 148, "highest_NQR_line_MHz": 74.2}, "Ba2": {"Vzz_1e21_V_per_m2": -1.74, "asymmetry": 0.0, "isotope": "137Ba", "quadrupole_coupling_size_MHz": 9.93, "highest_NQR_line_MHz": 4.97}, "Pt1": {"Vzz_1e21_V_per_m2": -25.0, "asymmetry": 0.0, "Vzz_axis": "along c"}, "Pt2": {"Vzz_1e21_V_per_m2": 20.5, "asymmetry": 0.65, "Vzz_axis": "at right angles to c"}, "B": {"Vzz_1e21_V_per_m2": -0.09, "asymmetry": 0.0, "isotope": "11B", "quadrupole_coupling_size_MHz": 0.085, "highest_NQR_line_MHz": 0.042}}}, "ground_state": {"method": "r²SCAN", "program": "dft", "energy_above_hull_meV_per_atom": 0, "magnetic_order": "none"}, "notes_on_the_results": {"notes": ["By Löwdin's projections in the DFT code, Pt1's d orbitals hold 9.09 electrons, and dxy + dx²−y² − (dxz + dyz)/2 − dz² is +0.13, with z along the axis of Vzz; Pt2's d orbitals hold 8.92 electrons, and dxy + dx²−y² − (dxz + dyz)/2 − dz² is −0.17, with z along the axis of Vzz. These counts move charge from anions to cations, so they compare only between sites with like neighbours, and to about 0.03 electron. A positive imbalance makes Vzz more positive, but uneven p orbitals, which aren't counted, often outweigh it.", "The gradient at Pt1 and Pt2 is what is left of large parts that cancel.", "At Ba1, Ba2 and B, a coarser mesh of k-points may change the gradient by up to a quarter, or by 0.04 × 10²¹ V/m² where it is small.", "We haven't compared a gradient at Pt1 and Pt2 with measurement, so the known error doesn't cover it."]}, "run_times": {"this_property": ["r²SCAN single point with electric field gradients (12 atoms, 1,323 k-points): 63 s on 4 vCPUs (Intel Xeon).", "r²SCAN single point with electric field gradients on a coarser k-mesh as a check (12 atoms, 500 k-points): 27 s on 4 vCPUs (Intel Xeon).", "r²SCAN single point (12 atoms, 500 k-points): 28 s on 4 vCPUs (AMD EPYC).", "Together these used 7.9 vCPU-minutes."]}}